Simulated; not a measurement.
{"formula": "Li2HfS3", "space_group": "C2/c", "property": "refractive index and optical absorption", "method": {"name": "r²SCAN by independent particles, moved to HSE06's gap, without excitons, local fields, phonons or spin–orbit coupling", "program": "dft", "known_error": "In our tests on 54 crystals with direct gaps over 1.2 eV, it missed the refractive index measured below the gap by 3% on average, while Abbe numbers were about a quarter too high, and absorption near the edge was often only half the measured."}, "notes": ["The onsets share the error of HSE06's gap. In our tests on 150 semiconductors to which it gave 1 to 4 eV, HSE06 missed the measured gap by 0.3 eV on average, and was up to about 1 eV too narrow in ionic ones.", "Coordinates of k are in the reciprocal axes of the conventional cell.", "The remaining notes are on the crystal's structure and ground state.", "The gap in r²SCAN is typically 20 to 30% too narrow, by our tests."], "caution": "The crystal's structure or ground state is in some doubt; see the notes after the results.", "structure": {"cell": {"a": 6.478, "b": 10.971, "c": 6.352, "beta": 110.94}, "sites": [["Li", "4e", 0, 0.2467, 0.25], ["Li", "4e", 0, 0.5854, 0.25], ["Hf", "4e", 0, 0.9144, 0.25], ["S", "4c", 0.25, 0.25, 0], ["S", "8f", 0.2363, 0.0774, 0.5076]], "relaxed_in": "r²SCAN", "starting_structure": "a calculated one from the Open Quantum Materials Database"}, "values": {"refractive_index_at_long_wavelengths": 2.56, "electronic_permittivity": 6.53, "refractive_index_at_589_nm": 2.76, "refractive_index_at_589_nm_by_polarisation": {"at 3° from a": 2.66, "along b": 2.78, "nearly perpendicular to the ab plane": 2.85}, "birefringence_at_long_wavelengths": 0.128, "birefringence_at_589_nm": 0.185, "abbe_number": null, "onset_of_direct_absorption_at_1_per_μm_eV": 2.9, "onset_above_band_gap_eV": 0.66, "onset_of_direct_absorption_at_10_per_μm_eV": 3.25, "direct_absorption_at_589_nm_per_μm": 0, "efficiency_of_an_ideal_solar_cell_0.5_μm_thick_by_direct_absorption_percent": 6.1}, "ground_state": {"method": "r²SCAN", "program": "dft", "energy_above_hull_meV_per_atom": 22, "magnetic_order": "none"}, "notes_on_the_results": {"notes": ["Every transition is moved up by 0.52 eV, which makes the least direct gap 2.33 eV, as in HSE06. The band gap in HSE06 is 2.25 eV, and without phonons nothing is absorbed between the two.", "The transition across r²SCAN's least direct gap, at the zone-boundary point k = (0, 1, 0), is weak: its Kane energy 2|p|²/m is 0.13 eV, as a mean over polarisations. The first transition at that point whose mean Kane energy is 1 eV or more lies 1.34 eV higher.", "Direct absorption that is under 1 per μm, but can still matter in a thick piece, begins at the least direct gap of 2.33 eV.", "Some polarisation reaches 1 per μm at 2.83 eV, and at 3.01 eV all of them do, a spread of 0.18 eV. The first polarisation lies nearly perpendicular to the bc plane and the last at 10° from c, 89° apart.", "Up to 9 eV, the mean ε₂, smoothed by 0.1 eV, has peaks of 8.8 at 3.9 eV, 6.3 at 6.1 eV and 7.6 at 8.3 eV.", "The mean index rises by 0.2055 from 656 to 486 nm, for an Abbe number of 8.6, which doesn't count, since the crystal absorbs at or near those wavelengths.", "Sunlight (AM1.5G) offers 9.8 mA/cm² above the band gap of 2.25 eV, of which a film 500 nm thick on a mirror, with no reflection at its front, absorbs 3.5 by direct transitions. With only the radiative loss of a perfect absorber with that gap, a film's efficiency would be 6.1%.", "The remaining notes are on the crystal's structure and ground state.", "The crystal lies 22 meV per atom above another structure of this formula, one from Alexandria in space group C2/m."]}, "run_times": {"this_property": ["HSE06 single point with band energies (12 atoms, 60 k-points, bands at 7 k-points): 41 s on 16 vCPUs (Intel Xeon).", "r²SCAN single point with independent-particle optics (12 atoms, 100 k-points, 103 bands, k·p interpolation between the k-points): 91 s on 4 vCPUs (Intel Xeon).", "r²SCAN single point with independent-particle optics (12 atoms, 100 k-points, 1 k-point for the optics, 29 empty bands): 29 s on 4 vCPUs (Intel Xeon).", "Together these used 19 vCPU-minutes."]}}